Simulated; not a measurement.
{"formula": "CuZnBr4", "space_group": "I-4", "property": "effective masses", "method": {"name": "r²SCAN+rVV10 without spin–orbit coupling or phonons, as the bare bands' conductivity masses, averaged over each edge's carriers at 300 K", "program": "The DFT code and BoltzTraP2 26.3.1"}, "notes": ["A carrier's mass is the harmonic mean over directions.", "The distance to the next band is the least at one k-point, among the states within 0.1 eV of the edge.", "A density-of-states mass is that of one band with both spins which would hold as many carriers.", "The moments are held in their order, which a real crystal may have lost at 300 K. Another order, even of nearly the same energy, can halve or double a heavy mass.", "Coordinates of k are in the reciprocal axes of the conventional cell.", "The remaining notes are on the crystal's structure and ground state.", "Without a U, the gap in r²SCAN+rVV10 of a compound with moments on an open d shell can be several times too narrow.", "r²SCAN+rVV10 can choose the wrong magnetic order, or give one to a crystal that really has none."], "caution": "Some of these results are doubtful; see the notes after them.", "values": {"electron_mass_mₑ": 5.3, "electron_masses_by_direction_mₑ": {"in the ab plane": 6.7, "along c": 3.7}, "electron_density_of_states_mass_mₑ": 3.4, "effective_density_of_conduction_states_at_300_K_per_cm3": 1.5e+20, "conduction_bottom_at": "near k = (0, 0, 0.36)", "distance_to_the_next_conduction_band_of_its_spin_eV": 3.26, "distance_to_the_conduction_bottom_of_the_other_spin_eV": 3.29, "hole_mass_mₑ": 2.5, "hole_masses_by_direction_mₑ": {"in the ab plane": 2.2, "along c": 3.4}, "hole_density_of_states_mass_mₑ": 5.0, "effective_density_of_valence_states_at_300_K_per_cm3": 2.8e+20, "valence_top_at": "Γ", "distance_to_the_next_valence_band_of_its_spin_eV": 0.0, "distance_to_the_valence_top_of_the_other_spin_eV": 0.0}, "structure": {"cell": {"a": 6.487, "c": 8.11}, "sites": [["Cu", "2a", 0, 0, 0], ["Zn", "2c", 0, 0.5, 0.25], ["Br", "8g", 0.2225, 0.2619, 0.1051]], "relaxed_in": "r²SCAN+rVV10", "starting_structure": "a calculated one from the Alexandria database"}, "ground_state": {"method": "r²SCAN+rVV10", "program": "dft", "energy_above_hull_meV_per_atom": 57, "magnetic_order": "ferromagnetic"}, "notes_on_the_results": {"notes": ["The gap of these bands, 0.70 eV, is well under HSE06's, 1.86, but HSE06 can overstate the gaps of such compounds, so either may be the nearer."], "on_the_method": {"known_error": "We have no test on magnets or on bands as narrow as its electrons', whose masses depend strongly on the functional, and whose real carriers often hop as small polarons."}}, "run_times": {"this_property": ["r²SCAN+rVV10 single point with band energies, 6 runs (6 atoms, 6×6×6 k-mesh, spin-polarised): from 5 s (bands at 52 k-points) to 26 s (bands at 262 k-points) on 16 vCPUs, summing to 92 s.", "BoltzTraP2, band interpolation and Boltzmann transport (6 atoms, 7 bands, 606 irreducible k-points): 26 s on 4 vCPUs (AMD EPYC).", "Together these used 26 vCPU-minutes."]}}